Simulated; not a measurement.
{"formula": "BaGa4Se7", "space_group": "Pc", "property": "Raman spectrum", "method": {"name": "harmonic modes at Γ, from force constants by displacements in r²SCAN+rVV10, and Born charges and Raman tensors by perturbation theory in r²SCAN, with Placzek's formula for a powder's areas at 532 nm and 300 K, off resonance", "program": "The DFT code, with our own scripts for the modes, their symmetries and their areas", "known_error": "In our tests on 40 insulators, half of 110 measured Raman lines were met within 1.4%, and nine in ten within 7%; the line of largest area was the one that is measured strongest in 8 of 10 crystals (whose spectra we took from memory), and no efficiency was set against a measured one."}, "notes": ["Strongest means of largest area. Widths aren't calculated, and a narrow line may stand taller.", "Only a few kinds of bond are examined in naming a mode's motion, so it may also stretch others.", "Polar modes are given at their transverse frequencies, with only the Raman area that is scattered within about 15 cm⁻¹ of those. Their longitudinal and oblique waves scatter at other frequencies, and are left out of the lines, the total and the shares.", "Stability away from Γ wasn't calculated.", "The remaining notes are on the crystal's structure and ground state.", "The gap in r²SCAN+rVV10 is typically 20 to 30% too narrow, by our tests."], "caution": "Some of these results are doubtful; see the notes after them.", "structure": {"cell": {"a": 7.648, "b": 6.523, "c": 14.711, "beta": 121.09}, "sites": [["Ba", "2a", 0, 0.1457, 0], ["Ga", "2a", 0.0737, 0.3431, 0.3194], ["Ga", "2a", 0.3287, 0.1359, 0.8219], ["Ga", "2a", 0.558, 0.3351, 0.3059], ["Ga", "2a", 0.5669, 0.4896, 0.0471], ["Se", "2a", 0.2387, 0.3928, 0.5048], ["Se", "2a", 0.2366, 0.481, 0.7373], ["Se", "2a", 0.4673, 0.0097, 0.2231], ["Se", "2a", 0.5622, 0.1339, 0.0082], ["Se", "2a", 0.7492, 0.4696, 0.7429], ["Se", "2a", 0.7826, 0.3514, 0.4929], ["Se", "2a", 0.9968, 0.0041, 0.7672]], "relaxed_in": "r²SCAN+rVV10", "starting_structure": "a measured one from the Crystallography Open Database"}, "values": {"lines_allowed_by_symmetry": 69, "strongest_line_cm-1": 181, "strongest_line_percent_of_area": 27, "strongest_line_efficiency_1e-9_per_cm_per_sr": 1800, "total_efficiency_1e-9_per_cm_per_sr": 6700, "lines": [{"frequency_cm-1": 12, "symmetry": "A″", "area_percent_of_strongest": null, "kinetic_energy_and_motion": "Se 53%, Ba 37%"}, {"frequency_cm-1": 24, "symmetry": "A′", "area_percent_of_strongest": null, "kinetic_energy_and_motion": "Se 49%, Ba 28%, Ga 23%"}, {"frequency_cm-1": 39, "symmetry": "A″", "area_percent_of_strongest": null, "kinetic_energy_and_motion": "Ba 53%, Se 35%"}, {"frequency_cm-1": 40, "symmetry": "A′", "area_percent_of_strongest": null, "kinetic_energy_and_motion": "Se 47%, Ba 39%"}, {"frequency_cm-1": 46, "symmetry": "A′", "area_percent_of_strongest": null, "kinetic_energy_and_motion": "Ba 75%, Se 16%"}, {"frequency_cm-1": 46, "symmetry": "A″", "area_percent_of_strongest": null, "kinetic_energy_and_motion": "Ba 75%, Se 16%"}, {"frequency_cm-1": 49, "symmetry": "A′", "area_percent_of_strongest": null, "kinetic_energy_and_motion": "Se 54%, Ba 31%"}, {"frequency_cm-1": 53, "symmetry": "A′", "area_percent_of_strongest": 2, "kinetic_energy_and_motion": "Se 47%, Ba 32%, Ga 21%"}, {"frequency_cm-1": 55, "symmetry": "A″", "area_percent_of_strongest": 2, "kinetic_energy_and_motion": "Ba 45%, Se 33%, Ga 22%"}, {"frequency_cm-1": 57, "symmetry": "A′", "area_percent_of_strongest": 4, "kinetic_energy_and_motion": "Se 51%, Ba 31%, Ga 18%"}, {"frequency_cm-1": 61, "symmetry": "A″", "area_percent_of_strongest": 3, "kinetic_energy_and_motion": "Se 72%, Ga 23%"}, {"frequency_cm-1": 64, "symmetry": "A′", "area_percent_of_strongest": 3, "kinetic_energy_and_motion": "Se 62%, Ga 27%"}, {"frequency_cm-1": 65, "symmetry": "A″", "area_percent_of_strongest": 1, "kinetic_energy_and_motion": "Se 70%, Ga 27%"}, {"frequency_cm-1": 69, "symmetry": "A″", "area_percent_of_strongest": 1, "kinetic_energy_and_motion": "Se 71%, Ga 21%"}, {"frequency_cm-1": 70, "symmetry": "A′", "area_percent_of_strongest": 8, "kinetic_energy_and_motion": "Se 61%, Ga 34%"}, {"frequency_cm-1": 75, "symmetry": "A″", "area_percent_of_strongest": 2, "kinetic_energy_and_motion": "Se 51%, Ba 26%, Ga 23%"}, {"frequency_cm-1": 76, "symmetry": "A′", "area_percent_of_strongest": 2, "kinetic_energy_and_motion": "Se 67%, Ga 31%"}, {"frequency_cm-1": 81, "symmetry": "A″", "area_percent_of_strongest": 4, "kinetic_energy_and_motion": "Se 57%, Ga 33%"}, {"frequency_cm-1": 87, "symmetry": "A″", "area_percent_of_strongest": 1, "kinetic_energy_and_motion": "Se 59%, Ga 36%"}, {"frequency_cm-1": 87, "symmetry": "A′", "area_percent_of_strongest": 12, "kinetic_energy_and_motion": "Se 61%, Ga 31%"}, {"frequency_cm-1": 90, "symmetry": "A″", "area_percent_of_strongest": 5, "kinetic_energy_and_motion": "Se 66%, Ga 31%"}, {"frequency_cm-1": 90, "symmetry": "A′", "area_percent_of_strongest": 15, "kinetic_energy_and_motion": "Se 57%, Ga 42%"}, {"frequency_cm-1": 92, "symmetry": "A′", "area_percent_of_strongest": 4, "kinetic_energy_and_motion": "Se 66%, Ga 30%"}, {"frequency_cm-1": 94, "symmetry": "A″", "area_percent_of_strongest": 1, "kinetic_energy_and_motion": "Se 67%, Ga 31%"}, {"frequency_cm-1": 97, "symmetry": "A″", "area_percent_of_strongest": 8, "kinetic_energy_and_motion": "Se 65%, Ga 29%"}, {"frequency_cm-1": 99, "symmetry": "A′", "area_percent_of_strongest": 10, "kinetic_energy_and_motion": "Se 84%"}, {"frequency_cm-1": 109, "symmetry": "A′", "area_percent_of_strongest": 7, "kinetic_energy_and_motion": "Se 79%, Ga 18%"}, {"frequency_cm-1": 109, "symmetry": "A′", "area_percent_of_strongest": 5, "kinetic_energy_and_motion": "Se 70%, Ga 29%"}, {"frequency_cm-1": 111, "symmetry": "A″", "area_percent_of_strongest": 2, "kinetic_energy_and_motion": "Se 82%, Ga 16%"}, {"frequency_cm-1": 112, "symmetry": "A″", "area_percent_of_strongest": "<1", "kinetic_energy_and_motion": "Se 60%, Ga 37%"}, {"frequency_cm-1": 114, "symmetry": "A″", "area_percent_of_strongest": "<1", "kinetic_energy_and_motion": "Se 82%, Ga 16%"}, {"frequency_cm-1": 117, "symmetry": "A″", "area_percent_of_strongest": 2, "kinetic_energy_and_motion": "Se 66%, Ga 33%"}, {"frequency_cm-1": 118, "symmetry": "A′", "area_percent_of_strongest": 2, "kinetic_energy_and_motion": "Se 81%, Ga 19%"}, {"frequency_cm-1": 121, "symmetry": "A″", "area_percent_of_strongest": "<1", "kinetic_energy_and_motion": "Se 52%, Ga 47%"}, {"frequency_cm-1": 124, "symmetry": "A′", "area_percent_of_strongest": 27, "kinetic_energy_and_motion": "Se 70%, Ga 29%"}, {"frequency_cm-1": 132, "symmetry": "A″", "area_percent_of_strongest": "<1", "kinetic_energy_and_motion": "Se 65%, Ga 35%"}, {"frequency_cm-1": 137, "symmetry": "A′", "area_percent_of_strongest": 19, "kinetic_energy_and_motion": "Se 62%, Ga 38%"}, {"frequency_cm-1": 175, "symmetry": "A″", "area_percent_of_strongest": "<1", "kinetic_energy_and_motion": "Se 86%"}, {"frequency_cm-1": 181, "symmetry": "A′", "area_percent_of_strongest": 100, "kinetic_energy_and_motion": "Se 83%, Ga 17%"}, {"frequency_cm-1": 188, "symmetry": "A″", "area_percent_of_strongest": "<1", "kinetic_energy_and_motion": "Se 82%, Ga 18%"}, {"frequency_cm-1": 192, "symmetry": "A″", "area_percent_of_strongest": "<1", "kinetic_energy_and_motion": "Se 98%"}, {"frequency_cm-1": 197, "symmetry": "A″", "area_percent_of_strongest": 3, "kinetic_energy_and_motion": "Se 95%"}, {"frequency_cm-1": 197, "symmetry": "A′", "area_percent_of_strongest": 28, "kinetic_energy_and_motion": "Se 89%"}, {"frequency_cm-1": 200, "symmetry": "A′", "area_percent_of_strongest": 10, "kinetic_energy_and_motion": "Se 98%"}, {"frequency_cm-1": 206, "symmetry": "A′", "area_percent_of_strongest": 18, "kinetic_energy_and_motion": "Se 62%, Ga 38%; stretches Ga–Se"}, {"frequency_cm-1": 210, "symmetry": "A′", "area_percent_of_strongest": 14, "kinetic_energy_and_motion": "Se 95%; stretches Ga–Se"}, {"frequency_cm-1": 213, "symmetry": "A″", "area_percent_of_strongest": 3, "kinetic_energy_and_motion": "Se 61%, Ga 39%; stretches Ga–Se"}, {"frequency_cm-1": 215, "symmetry": "A′", "area_percent_of_strongest": 3, "kinetic_energy_and_motion": "Se 54%, Ga 46%; stretches Ga–Se"}, {"frequency_cm-1": 215, "symmetry": "A″", "area_percent_of_strongest": 2, "kinetic_energy_and_motion": "Se 57%, Ga 43%; stretches Ga–Se"}, {"frequency_cm-1": 216, "symmetry": "A′", "area_percent_of_strongest": 9, "kinetic_energy_and_motion": "Se 67%, Ga 33%; stretches Ga–Se"}, {"frequency_cm-1": 225, "symmetry": "A″", "area_percent_of_strongest": "<1", "kinetic_energy_and_motion": "Ga 59%, Se 41%; stretches Ga–Se"}, {"frequency_cm-1": 229, "symmetry": "A′", "area_percent_of_strongest": 2, "kinetic_energy_and_motion": "Ga 71%, Se 29%; stretches Ga–Se"}, {"frequency_cm-1": 229, "symmetry": "A″", "area_percent_of_strongest": "<1", "kinetic_energy_and_motion": "Se 60%, Ga 40%; stretches Ga–Se"}, {"frequency_cm-1": 244, "symmetry": "A′", "area_percent_of_strongest": "<1", "kinetic_energy_and_motion": "Se 51%, Ga 49%; stretches Ga–Se"}, {"frequency_cm-1": 246, "symmetry": "A″", "area_percent_of_strongest": "<1", "kinetic_energy_and_motion": "Se 50%, Ga 50%; stretches Ga–Se"}, {"frequency_cm-1": 248, "symmetry": "A′", "area_percent_of_strongest": "<1", "kinetic_energy_and_motion": "Ga 52%, Se 48%; stretches Ga–Se"}, {"frequency_cm-1": 250, "symmetry": "A″", "area_percent_of_strongest": "<1", "kinetic_energy_and_motion": "Se 51%, Ga 49%; stretches Ga–Se"}, {"frequency_cm-1": 256, "symmetry": "A′", "area_percent_of_strongest": 1, "kinetic_energy_and_motion": "Ga 57%, Se 43%; stretches Ga–Se"}, {"frequency_cm-1": 257, "symmetry": "A″", "area_percent_of_strongest": "<1", "kinetic_energy_and_motion": "Ga 54%, Se 46%; stretches Ga–Se"}, {"frequency_cm-1": 262, "symmetry": "A′", "area_percent_of_strongest": 3, "kinetic_energy_and_motion": "Ga 63%, Se 37%; stretches Ga–Se"}, {"frequency_cm-1": 267, "symmetry": "A′", "area_percent_of_strongest": 1, "kinetic_energy_and_motion": "Ga 63%, Se 37%; stretches Ga–Se"}, {"frequency_cm-1": 268, "symmetry": "A″", "area_percent_of_strongest": "<1", "kinetic_energy_and_motion": "Ga 60%, Se 40%; stretches Ga–Se"}, {"frequency_cm-1": 269, "symmetry": "A″", "area_percent_of_strongest": 1, "kinetic_energy_and_motion": "Ga 61%, Se 39%; stretches Ga–Se"}, {"frequency_cm-1": 275, "symmetry": "A″", "area_percent_of_strongest": "<1", "kinetic_energy_and_motion": "Ga 62%, Se 38%; stretches Ga–Se"}, {"frequency_cm-1": 276, "symmetry": "A″", "area_percent_of_strongest": "<1", "kinetic_energy_and_motion": "Ga 63%, Se 37%; stretches Ga–Se"}, {"frequency_cm-1": 277, "symmetry": "A′", "area_percent_of_strongest": 2, "kinetic_energy_and_motion": "Ga 62%, Se 38%; stretches Ga–Se"}, {"frequency_cm-1": 283, "symmetry": "A′", "area_percent_of_strongest": 3, "kinetic_energy_and_motion": "Ga 64%, Se 36%; stretches Ga–Se"}, {"frequency_cm-1": 286, "symmetry": "A′", "area_percent_of_strongest": 1, "kinetic_energy_and_motion": "Ga 65%, Se 35%; stretches Ga–Se"}, {"frequency_cm-1": 298, "symmetry": "A″", "area_percent_of_strongest": "<1", "kinetic_energy_and_motion": "Ga 62%, Se 38%; stretches Ga–Se"}], "optical_modes_by_where_symmetry_allows_them": {"Raman and infrared": "34A′ + 35A″"}, "mean_electronic_permittivity": 6.36}, "ground_state": {"method": "r²SCAN+rVV10", "program": "dft", "energy_above_hull_meV_per_atom": 2, "magnetic_order": "none"}, "notes_on_the_results": {"notes": ["Its lines under 50 cm⁻¹ aren't counted among the strongest, in the shares or in the efficiencies. They lie close to the laser's own line, and their areas go nearly as the inverse square of an unsure frequency. As calculated, and in percent of the strongest line above 50 cm⁻¹, those areas are 22 at 12, 26 at 24, 1 at 39, 7 at 40, 2 at 46, 1 at 46 and 1 at 49 cm⁻¹.", "In the vibration at 181 cm⁻¹, with the largest move of an atom taken as 0.1 Å, the first-order changes of length include 0.00 to +0.14 Å for Ga–Se (2.36 to 2.49 Å long, and changing most at 2.49) and −0.10 to +0.01 Å for Ba–Se (3.41 to 4.06 Å long, and changing most at 3.86).", "For the three strongest lines above 50 cm⁻¹, the sites with at least 15% of the kinetic energy are: Se2 (39%) and Se4 (18%) in the A′ line at 181 cm⁻¹; Se2 (26%) in the A′ line at 197 cm⁻¹; Se5 (40%) in the A′ line at 124 cm⁻¹. An element's sites are numbered in the structure's order.", "With a least direct gap of only 2.12 eV in r²SCAN+rVV10, the Raman strengths are rough, and in our test a gap of 1.2 eV gave ZnO the wrong strongest line. They grow fast as a gap narrows, so any error in the gap shows in them, and a laser of 2.33 eV that is near the real gap, or above it, gives other strengths, by resonance.", "The lowest frequency is too near zero to tell whether the crystal would distort, since for such a vibration a real one under 20 cm⁻¹ can't be told from an imaginary one."]}, "run_times": {"this_property": ["r²SCAN+rVV10 finite-difference Γ-point phonons with their ground state (24 atoms, 24 k-points): 11 min on 16 vCPUs (AMD EPYC).", "r²SCAN DFPT permittivity and Born charges with their ground state (24 atoms, 24 k-points, further k-points of its own for the field's response): 6.2 min on 16 vCPUs (Intel Xeon).", "r²SCAN DFPT Raman tensors and χ⁽²⁾ with their ground state (24 atoms, 24 k-points, 126-point k-mesh for the density and further k-points of its own for the field's response): 18 min on 16 vCPUs (AMD EPYC).", "Together these used 9.4 vCPU-hours."]}}